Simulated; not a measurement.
{"material": "amorphous Al₀.₈Sc₀.₂O₁.₅ on 4H-SiC", "family": "amorphous insulators on GaN and silicon carbide", "design": {"channel": "4H-SiC", "host": "Al", "guest": "Sc", "share": 0.2, "nitrogen": 0}, "what": "one periodic stack of amorphous Al₀.₈Sc₀.₂O₁.₅ and 4H-SiC(0001), with two interfaces", "formula": "Al35Sc9C120H24O78Si120", "method": "Quenched from the melt with the learned potential PET-MAD, and partly relaxed in r²SCAN with the channel's inner planes held. The barriers use this stack's line-up, HSE06 edges for the channel, and dielectric-dependent PBE0 edges for the vibrating glass. The channel is two mirrored halves, whose backs are capped with hydrogen and face each other across a gap.", "check_against_measurements": {"summary": "Barriers for holes were compared with 18 photoemission values from three groups, mostly of simple oxides on GaN. A change of insulator within one group's values was 0.63 eV off, against 1.03 eV for predicting no change, but among the metal oxides alone it was hardly better than predicting no change. Barriers for electrons failed the same check (1.6 eV off, no better than no change), and oxynitrides, the interface's own dipole and the other properties are unchecked.", "properties": {"barrier for holes": {"bar": "missed, with an error in a change of 0.63 eV, where 0.5 was allowed and predicting no change gives 1.03", "least_change_taken_as_resolved": "0.65 eV"}}, "failed": {"barrier for electrons": "an error in a change of 1.63 eV, against a bar of 0.50 and 1.60 for predicting no change"}}, "caveats": ["The hybrid's gaps of these glasses can miss those of real films by about 2 eV either way. Silica's is 9.9 eV against a measured 8.9 (Afanas'ev and Stesmans, 2000), and MgO's barriers on GaN are 2.3 eV for holes and 0.1 for electrons, against a measured 1.2 and 2.8 (Supardan and colleagues, 2019)."], "caution": "Some of these results are doubtful; see the notes after them.", "against_photoemission": "This very pair wasn't compared. In the check's Al₂O₃ on 4H-SiC, the insulator's conduction edge over the channel's valence edge is 0.82 eV below one group's measured value, and the barrier for holes is 0.71 eV above one group's measured value. This design may miss by another amount.", "quench_ps": 13.8, "barriers_ev": {"electrons": 1.349, "holes": 2.495}, "r2scan_gap_at_one_k_point_ev": 2.791, "largest_force_left_ev_angstrom": 0.076, "structure_from_learned_potential": {"lattice_angstrom": [[9.228, 5.328, 0.0], [-9.228, 5.328, 0.0], [0.0, 0.0, 44.533]], "sites_fractional": [["Si", 0.0027, 0.5066, 0.6162], ["Si", 0.1635, 0.8383, 0.6144], ["Si", 0.9998, 0.0016, 0.615], ["Si", 0.1709, 0.3358, 0.6141], ["Si", 0.3305, 0.6666, 0.6147], ["Si", 0.3355, 0.1698, 0.6136], ["Si", 0.4995, 0.5022, 0.6145], ["Si", 0.6625, 0.8316, 0.6155], ["Si", 0.501, 0.0059, 0.6164], ["Si", 0.6676, 0.3339, 0.6163], ["Si", 0.8305, 0.6675, 0.6141], ["Si", 0.8309, 0.1652, 0.6166], ["C", 0.167, 0.6713, 0.6014], ["C", 0.3333, 0.0019, 0.6014], ["C", 0.1673, 0.1677, 0.6004], ["C", 0.3342, 0.5029, 0.6], ["C", 0.4976, 0.8361, 0.602], ["C", 0.5015, 0.3362, 0.6013], ["C", 0.6644, 0.6673, 0.6009], ["C", 0.8315, 0.9993, 0.602], ["C", 0.6674, 0.1681, 0.6013], ["C", 0.8341, 0.5003, 0.6017], ["C", 0.9978, 0.8353, 0.6001], ["C", 0.0004, 0.3359, 0.6032], ["Si", 0.1666, 0.6674, 0.5587], ["Si", 0.3334, 0.0, 0.5587], ["Si", 0.1668, 0.1667, 0.5584], ["Si", 0.3336, 0.5005, 0.5583], ["Si", 0.4996, 0.8342, 0.5591], ["Si", 0.5004, 0.334, 0.5587], ["Si", 0.6662, 0.6668, 0.5586], ["Si", 0.8327, 0.9996, 0.5592], ["Si", 0.6669, 0.1668, 0.5591], ["Si", 0.8336, 0.4995, 0.5591], ["Si", 0.9995, 0.8337, 0.5583], ["Si", 0.9995, 0.3339, 0.5595], ["C", 0.1667, 0.5, 0.5448], ["C", 0.3333, 0.8333, 0.5448], ["C", 0.1667, 1.0, 0.5448], ["C", 0.3333, 0.3333, 0.5448], ["C", 0.5, 0.6667, 0.5448], ["C", 0.5, 0.1667, 0.5448], ["C", 0.6667, 0.5, 0.5448], ["C", 0.8333, 0.8333, 0.5448], ["C", 0.6667, 1.0, 0.5448], ["C", 0.8333, 0.3333, 0.5448], ["C", 0.0, 0.6667, 0.5448], ["C", 0.0, 0.1667, 0.5448], ["Si", 0.1667, 0.5, 0.5023], ["Si", 0.3333, 0.8333, 0.5023], ["Si", 0.1667, 1.0, 0.5023], ["Si", 0.3333, 0.3333, 0.5023], ["Si", 0.5, 0.6667, 0.5023], ["Si", 0.5, 0.1667, 0.5023], ["Si", 0.6667, 0.5, 0.5023], ["Si", 0.8333, 0.8333, 0.5023], ["Si", 0.6667, 1.0, 0.5023], ["Si", 0.8333, 0.3333, 0.5023], ["Si", 0.0, 0.6667, 0.5023], ["Si", 0.0, 0.1667, 0.5023], ["C", 0.1667, 0.6667, 0.4881], ["C", 0.3333, 0.0, 0.4881], ["C", 0.1667, 0.1667, 0.4881], ["C", 0.3333, 0.5, 0.4881], ["C", 0.5, 0.8333, 0.4881], ["C", 0.5, 0.3333, 0.4881], ["C", 0.6667, 0.6667, 0.4881], ["C", 0.8333, 0.0, 0.4881], ["C", 0.6667, 0.1667, 0.4881], ["C", 0.8333, 0.5, 0.4881], ["C", 0.0, 0.8333, 0.4881], ["C", 0.0, 0.3333, 0.4881], ["Si", 0.1667, 0.6667, 0.4457], ["Si", 0.3333, 0.0, 0.4457], ["Si", 0.1667, 0.1667, 0.4457], ["Si", 0.3333, 0.5, 0.4457], ["Si", 0.5, 0.8333, 0.4457], ["Si", 0.5, 0.3333, 0.4457], ["Si", 0.6667, 0.6667, 0.4457], ["Si", 0.8333, 0.0, 0.4457], ["Si", 0.6667, 0.1667, 0.4457], ["Si", 0.8333, 0.5, 0.4457], ["Si", 0.0, 0.8333, 0.4457], ["Si", 0.0, 0.3333, 0.4457], ["C", 1.0, 0.5, 0.4317], ["C", 0.1667, 0.8333, 0.4317], ["C", 0.0, 0.0, 0.4317], ["C", 0.1667, 0.3333, 0.4317], ["C", 0.3333, 0.6667, 0.4317], ["C", 0.3333, 0.1667, 0.4317], ["C", 0.5, 0.5, 0.4317], ["C", 0.6667, 0.8333, 0.4317], ["C", 0.5, 1.0, 0.4317], ["C", 0.6667, 0.3333, 0.4317], ["C", 0.8333, 0.6667, 0.4317], ["C", 0.8333, 0.1667, 0.4317], ["Si", 1.0, 0.5, 0.3892], ["Si", 0.1667, 0.8333, 0.3892], ["Si", 0.0, 0.0, 0.3892], ["Si", 0.1667, 0.3333, 0.3892], ["Si", 0.3333, 0.6667, 0.3892], ["Si", 0.3333, 0.1667, 0.3892], ["Si", 0.5, 0.5, 0.3892], ["Si", 0.6667, 0.8333, 0.3892], ["Si", 0.5, 1.0, 0.3892], ["Si", 0.6667, 0.3333, 0.3892], ["Si", 0.8333, 0.6667, 0.3892], ["Si", 0.8333, 0.1667, 0.3892], ["C", 0.1667, 0.6667, 0.375], ["C", 0.3333, 0.0, 0.375], ["C", 0.1667, 0.1667, 0.375], ["C", 0.3333, 0.5, 0.375], ["C", 0.5, 0.8333, 0.375], ["C", 0.5, 0.3333, 0.375], ["C", 0.6667, 0.6667, 0.375], ["C", 0.8333, 0.0, 0.375], ["C", 0.6667, 0.1667, 0.375], ["C", 0.8333, 0.5, 0.375], ["C", 0.0, 0.8333, 0.375], ["C", 0.0, 0.3333, 0.375], ["H", 0.1667, 0.6667, 0.351], ["H", 0.3333, 0.0, 0.351], ["H", 0.1667, 0.1667, 0.351], ["H", 0.3333, 0.5, 0.351], ["H", 0.5, 0.8333, 0.351], ["H", 0.5, 0.3333, 0.351], ["H", 0.6667, 0.6667, 0.351], ["H", 0.8333, 0.0, 0.351], ["H", 0.6667, 0.1667, 0.351], ["H", 0.8333, 0.5, 0.351], ["H", 0.0, 0.8333, 0.351], ["H", 0.0, 0.3333, 0.351], ["Si", 0.0063, 0.4987, 0.997], ["Si", 0.1714, 0.8377, 0.0002], ["Si", 0.0021, 0.0032, 0.0016], ["Si", 0.1685, 0.3301, 0.0026], ["Si", 0.336, 0.6695, 0.0004], ["Si", 0.3381, 0.1674, 0.0001], ["Si", 0.5009, 0.5059, 0.9994], ["Si", 0.6719, 0.845, 0.9997], ["Si", 0.5009, 0.9985, 0.0002], ["Si", 0.6689, 0.3423, 0.9974], ["Si", 0.845, 0.6747, 0.9979], ["Si", 0.8379, 0.1737, 0.0014], ["C", 0.168, 0.6686, 0.0129], ["C", 0.3375, 0.0019, 0.0146], ["C", 0.1712, 0.1655, 0.015], ["C", 0.3353, 0.5019, 0.0144], ["C", 0.5031, 0.8352, 0.0147], ["C", 0.5021, 0.3388, 0.0132], ["C", 0.6722, 0.6727, 0.0116], ["C", 0.8376, 0.0056, 0.0152], ["C", 0.6669, 0.1714, 0.0125], ["C", 0.8394, 0.5036, 0.0118], ["C", 0.0056, 0.8383, 0.0146], ["C", 0.0045, 0.3372, 0.0152], ["Si", 0.1662, 0.6666, 0.056], ["Si", 0.3339, 0.0002, 0.0567], ["Si", 0.1673, 0.1659, 0.0571], ["Si", 0.334, 0.5005, 0.0568], ["Si", 0.5006, 0.8337, 0.0567], ["Si", 0.5006, 0.3345, 0.0561], ["Si", 0.6678, 0.6676, 0.0556], ["Si", 0.8339, 0.0007, 0.0571], ["Si", 0.6664, 0.168, 0.0559], ["Si", 0.8347, 0.5005, 0.0553], ["Si", 0.0008, 0.8338, 0.0567], ["Si", 0.0005, 0.3345, 0.0569], ["C", 0.1667, 0.5, 0.0706], ["C", 0.3333, 0.8333, 0.0706], ["C", 0.1667, 1.0, 0.0706], ["C", 0.3333, 0.3333, 0.0706], ["C", 0.5, 0.6667, 0.0706], ["C", 0.5, 0.1667, 0.0706], ["C", 0.6667, 0.5, 0.0706], ["C", 0.8333, 0.8333, 0.0706], ["C", 0.6667, 1.0, 0.0706], ["C", 0.8333, 0.3333, 0.0706], ["C", 0.0, 0.6667, 0.0706], ["C", 0.0, 0.1667, 0.0706], ["Si", 0.1667, 0.5, 0.1131], ["Si", 0.3333, 0.8333, 0.1131], ["Si", 0.1667, 1.0, 0.1131], ["Si", 0.3333, 0.3333, 0.1131], ["Si", 0.5, 0.6667, 0.1131], ["Si", 0.5, 0.1667, 0.1131], ["Si", 0.6667, 0.5, 0.1131], ["Si", 0.8333, 0.8333, 0.1131], ["Si", 0.6667, 1.0, 0.1131], ["Si", 0.8333, 0.3333, 0.1131], ["Si", 0.0, 0.6667, 0.1131], ["Si", 0.0, 0.1667, 0.1131], ["C", 0.1667, 0.6667, 0.1272], ["C", 0.3333, 0.0, 0.1272], ["C", 0.1667, 0.1667, 0.1272], ["C", 0.3333, 0.5, 0.1272], ["C", 0.5, 0.8333, 0.1272], ["C", 0.5, 0.3333, 0.1272], ["C", 0.6667, 0.6667, 0.1272], ["C", 0.8333, 0.0, 0.1272], ["C", 0.6667, 0.1667, 0.1272], ["C", 0.8333, 0.5, 0.1272], ["C", 0.0, 0.8333, 0.1272], ["C", 0.0, 0.3333, 0.1272], ["Si", 0.1667, 0.6667, 0.1696], ["Si", 0.3333, 0.0, 0.1696], ["Si", 0.1667, 0.1667, 0.1696], ["Si", 0.3333, 0.5, 0.1696], ["Si", 0.5, 0.8333, 0.1696], ["Si", 0.5, 0.3333, 0.1696], ["Si", 0.6667, 0.6667, 0.1696], ["Si", 0.8333, 0.0, 0.1696], ["Si", 0.6667, 0.1667, 0.1696], ["Si", 0.8333, 0.5, 0.1696], ["Si", 0.0, 0.8333, 0.1696], ["Si", 0.0, 0.3333, 0.1696], ["C", 1.0, 0.5, 0.1836], ["C", 0.1667, 0.8333, 0.1836], ["C", 0.0, 0.0, 0.1836], ["C", 0.1667, 0.3333, 0.1836], ["C", 0.3333, 0.6667, 0.1836], ["C", 0.3333, 0.1667, 0.1836], ["C", 0.5, 0.5, 0.1836], ["C", 0.6667, 0.8333, 0.1836], ["C", 0.5, 1.0, 0.1836], ["C", 0.6667, 0.3333, 0.1836], ["C", 0.8333, 0.6667, 0.1836], ["C", 0.8333, 0.1667, 0.1836], ["Si", 1.0, 0.5, 0.2262], ["Si", 0.1667, 0.8333, 0.2262], ["Si", 0.0, 0.0, 0.2262], ["Si", 0.1667, 0.3333, 0.2262], ["Si", 0.3333, 0.6667, 0.2262], ["Si", 0.3333, 0.1667, 0.2262], ["Si", 0.5, 0.5, 0.2262], ["Si", 0.6667, 0.8333, 0.2262], ["Si", 0.5, 1.0, 0.2262], ["Si", 0.6667, 0.3333, 0.2262], ["Si", 0.8333, 0.6667, 0.2262], ["Si", 0.8333, 0.1667, 0.2262], ["C", 0.1667, 0.6667, 0.2403], ["C", 0.3333, 0.0, 0.2403], ["C", 0.1667, 0.1667, 0.2403], ["C", 0.3333, 0.5, 0.2403], ["C", 0.5, 0.8333, 0.2403], ["C", 0.5, 0.3333, 0.2403], ["C", 0.6667, 0.6667, 0.2403], ["C", 0.8333, 0.0, 0.2403], ["C", 0.6667, 0.1667, 0.2403], ["C", 0.8333, 0.5, 0.2403], ["C", 0.0, 0.8333, 0.2403], ["C", 0.0, 0.3333, 0.2403], ["H", 0.1667, 0.6667, 0.2643], ["H", 0.3333, 0.0, 0.2643], ["H", 0.1667, 0.1667, 0.2643], ["H", 0.3333, 0.5, 0.2643], ["H", 0.5, 0.8333, 0.2643], ["H", 0.5, 0.3333, 0.2643], ["H", 0.6667, 0.6667, 0.2643], ["H", 0.8333, 0.0, 0.2643], ["H", 0.6667, 0.1667, 0.2643], ["H", 0.8333, 0.5, 0.2643], ["H", 0.0, 0.8333, 0.2643], ["H", 0.0, 0.3333, 0.2643], ["Al", 0.8675, 0.1935, 0.7948], ["O", 0.4783, 0.3086, 0.6996], ["O", 0.3386, 0.1687, 0.6516], ["Al", 0.5338, 0.1908, 0.6772], ["Al", 0.6262, 0.9487, 0.8451], ["Al", 0.3838, 0.7654, 0.7275], ["Sc", 0.2087, 0.3084, 0.8466], ["O", 0.9713, 0.7043, 0.705], ["O", 0.4616, 0.9437, 0.8491], ["O", 0.7662, 0.4913, 0.748], ["Sc", 0.5381, 0.0656, 0.7589], ["O", 0.2406, 0.447, 0.92], ["O", 0.9311, 0.8528, 0.9088], ["O", 0.017, 0.313, 0.8639], ["Sc", 0.0009, 0.1951, 0.6828], ["O", 0.1768, 0.8573, 0.9627], ["O", 0.5187, 0.7353, 0.9169], ["Sc", 0.2335, 0.231, 0.9274], ["O", 0.2174, 0.6854, 0.7057], ["O", 0.408, 0.1408, 0.8587], ["Al", 0.3484, 0.4798, 0.7359], ["Al", 0.7069, 0.5755, 0.8189], ["O", 0.0499, 0.7646, 0.7557], ["Al", 0.3176, 0.9691, 0.835], ["O", 0.6951, 0.5768, 0.911], ["O", 0.9592, 0.8755, 0.8113], ["Al", 0.5643, 0.9136, 0.9319], ["Al", 0.0581, 0.4648, 0.8408], ["O", 0.2578, 0.5236, 0.8363], ["O", 0.6851, 0.8882, 0.9636], ["Al", 0.0943, 0.8826, 0.7858], ["O", 0.131, 0.8959, 0.8591], ["O", 0.5788, 0.6299, 0.8077], ["Al", 0.0209, 0.8603, 0.9434], ["O", 0.1749, 0.8221, 0.8119], ["Al", 0.5477, 0.1098, 0.8762], ["O", 0.3025, 0.2692, 0.8066], ["O", 0.5158, 0.7925, 0.7006], ["O", 0.7327, 0.2267, 0.7768], ["O", 0.4755, 0.012, 0.9115], ["O", 0.8741, 0.6041, 0.8031], ["Sc", 0.8108, 0.522, 0.8832], ["Al", 0.8007, 0.4171, 0.7886], ["O", 0.4207, 0.0692, 0.8006], ["O", 0.341, 0.1569, 0.9633], ["O", 0.3232, 0.6474, 0.6519], ["O", 0.0501, 0.378, 0.698], ["Al", 0.918, 0.0005, 0.8265], ["O", 0.018, 0.0144, 0.6517], ["O", 0.156, 0.0476, 0.767], ["O", 0.4444, 0.4435, 0.8566], ["O", 0.3762, 0.6383, 0.7535], ["O", 0.8778, 0.7028, 0.9622], ["Al", 0.1696, 0.0255, 0.6711], ["Al", 0.5845, 0.3966, 0.7342], ["O", 0.7993, 0.7981, 0.7474], ["Al", 0.8601, 0.0429, 0.9449], ["O", 0.7933, 0.6549, 0.854], ["O", 0.645, 0.3235, 0.8796], ["O", 0.3463, 0.8932, 0.743], ["Al", 0.4506, 0.2456, 0.7976], ["Al", 0.1635, 0.8052, 0.7233], ["Sc", 0.2799, 0.1496, 0.7311], ["O", 0.2353, 0.3087, 0.7492], ["O", 0.8349, 0.0349, 0.7067], ["Al", 0.4832, 0.6627, 0.6718], ["O", 0.9415, 0.1281, 0.7656], ["Al", 0.4552, 0.6012, 0.8401], ["O", 0.1921, 0.1876, 0.6934], ["Al", 0.8761, 0.6826, 0.7396], ["Al", 0.589, 0.4436, 0.9377], ["O", 0.4931, 0.5111, 0.9609], ["Al", 0.3438, 0.0089, 0.941], ["Al", 0.1709, 0.536, 0.6804], ["O", 0.0208, 0.4793, 0.9606], ["O", 0.9921, 0.1961, 0.9196], ["Sc", 0.716, 0.7722, 0.8943], ["O", 0.6566, 0.3242, 0.6524], ["O", 0.5067, 0.0266, 0.6533], ["O", 0.1955, 0.185, 0.8816], ["O", 0.5324, 0.5257, 0.7411], ["O", 0.4806, 0.9783, 0.9632], ["O", 0.6278, 0.389, 0.8075], ["O", 0.4869, 0.5044, 0.652], ["Al", 0.8148, 0.979, 0.7438], ["O", 0.6362, 0.8137, 0.652], ["O", 0.163, 0.3078, 0.9665], ["Al", 0.4661, 0.3109, 0.8761], ["O", 0.0273, 0.5447, 0.6537], ["O", 0.9908, 0.999, 0.9634], ["O", 0.1898, 0.0055, 0.9202], ["O", 0.1431, 0.8456, 0.6517], ["O", 0.3459, 0.5023, 0.6959], ["O", 0.852, 0.1804, 0.9651], ["Al", 0.141, 0.1976, 0.7809], ["Al", 0.3934, 0.5862, 0.9376], ["O", 0.6313, 0.9213, 0.7564], ["O", 0.3433, 0.6701, 0.9643], ["O", 0.7445, 0.9831, 0.9126], ["O", 0.9181, 0.0036, 0.866], ["O", 0.477, 0.2401, 0.7562], ["O", 0.5881, 0.7724, 0.8563], ["O", 0.7616, 0.0143, 0.8159], ["O", 0.6603, 0.364, 0.9612], ["O", 0.8351, 0.6666, 0.6502], ["O", 0.7158, 0.1103, 0.868], ["Al", 0.0718, 0.3666, 0.9413], ["O", 0.1879, 0.3381, 0.6505], ["Al", 0.8899, 0.1459, 0.8836], ["Al", 0.0837, 0.9861, 0.8853], ["Al", 0.985, 0.6805, 0.6676], ["O", 0.9452, 0.385, 0.8073], ["O", 0.5879, 0.12, 0.7079], ["Sc", 0.5897, 0.7114, 0.766], ["Sc", 0.6558, 0.9976, 0.6838], ["Al", 0.0058, 0.7367, 0.8356], ["O", 0.2134, 0.9708, 0.7046], ["Al", 0.3417, 0.3455, 0.6746], ["O", 0.4406, 0.3241, 0.9149], ["O", 0.8259, 0.149, 0.6531], ["O", 0.0412, 0.1835, 0.8151], ["O", 0.9997, 0.5809, 0.8565]]}, "structure_after_r2scan": {"lattice_angstrom": [[9.228, 5.328, 0.0], [-9.228, 5.328, 0.0], [0.0, 0.0, 44.533]], "sites_fractional": [["Si", 0.0, 0.5027, 0.6161], ["Si", 0.161, 0.8344, 0.6146], ["Si", 0.9974, 0.9984, 0.615], ["Si", 0.168, 0.3323, 0.6145], ["Si", 0.3281, 0.663, 0.6149], ["Si", 0.3323, 0.1663, 0.6137], ["Si", 0.497, 0.4986, 0.6147], ["Si", 0.6598, 0.8281, 0.6158], ["Si", 0.4985, 0.0029, 0.6164], ["Si", 0.665, 0.3309, 0.6166], ["Si", 0.8285, 0.6648, 0.6144], ["Si", 0.828, 0.1615, 0.6168], ["C", 0.1648, 0.668, 0.6015], ["C", 0.3308, 0.9988, 0.6016], ["C", 0.1651, 0.1651, 0.6005], ["C", 0.3319, 0.4997, 0.6002], ["C", 0.4952, 0.8332, 0.6022], ["C", 0.4991, 0.3331, 0.6015], ["C", 0.6625, 0.6645, 0.6011], ["C", 0.8292, 0.9961, 0.6021], ["C", 0.6655, 0.1657, 0.6015], ["C", 0.8317, 0.4976, 0.6018], ["C", 0.9959, 0.8325, 0.6002], ["C", 0.9979, 0.3326, 0.6033], ["Si", 0.1664, 0.667, 0.5588], ["Si", 0.3329, 0.9995, 0.5588], ["Si", 0.1664, 0.1663, 0.5585], ["Si", 0.3333, 0.5, 0.5584], ["Si", 0.4991, 0.8336, 0.5593], ["Si", 0.5, 0.3335, 0.5589], ["Si", 0.6659, 0.6663, 0.5588], ["Si", 0.8322, 0.9988, 0.5593], ["Si", 0.6667, 0.1664, 0.5592], ["Si", 0.8331, 0.4989, 0.5592], ["Si", 0.9992, 0.8333, 0.5585], ["Si", 0.9991, 0.3332, 0.5596], ["C", 0.1667, 0.5, 0.5448], ["C", 0.3333, 0.8333, 0.5448], ["C", 0.1667, 1.0, 0.5448], ["C", 0.3333, 0.3333, 0.5448], ["C", 0.5, 0.6667, 0.5448], ["C", 0.5, 0.1667, 0.5448], ["C", 0.6667, 0.5, 0.5448], ["C", 0.8333, 0.8333, 0.5448], ["C", 0.6667, 1.0, 0.5448], ["C", 0.8333, 0.3333, 0.5448], ["C", 0.0, 0.6667, 0.5448], ["C", 0.0, 0.1667, 0.5448], ["Si", 0.1667, 0.5, 0.5023], ["Si", 0.3333, 0.8333, 0.5023], ["Si", 0.1667, 1.0, 0.5023], ["Si", 0.3333, 0.3333, 0.5023], ["Si", 0.5, 0.6667, 0.5023], ["Si", 0.5, 0.1667, 0.5023], ["Si", 0.6667, 0.5, 0.5023], ["Si", 0.8333, 0.8333, 0.5023], ["Si", 0.6667, 1.0, 0.5023], ["Si", 0.8333, 0.3333, 0.5023], ["Si", 0.0, 0.6667, 0.5023], ["Si", 0.0, 0.1667, 0.5023], ["C", 0.1667, 0.6667, 0.4881], ["C", 0.3333, 0.0, 0.4881], ["C", 0.1667, 0.1667, 0.4881], ["C", 0.3333, 0.5, 0.4881], ["C", 0.5, 0.8333, 0.4881], ["C", 0.5, 0.3333, 0.4881], ["C", 0.6667, 0.6667, 0.4881], ["C", 0.8333, 0.0, 0.4881], ["C", 0.6667, 0.1667, 0.4881], ["C", 0.8333, 0.5, 0.4881], ["C", 0.0, 0.8333, 0.4881], ["C", 0.0, 0.3333, 0.4881], ["Si", 0.1667, 0.6667, 0.4457], ["Si", 0.3333, 0.0, 0.4457], ["Si", 0.1667, 0.1667, 0.4457], ["Si", 0.3333, 0.5, 0.4457], ["Si", 0.5, 0.8333, 0.4457], ["Si", 0.5, 0.3333, 0.4457], ["Si", 0.6667, 0.6667, 0.4457], ["Si", 0.8333, 0.0, 0.4457], ["Si", 0.6667, 0.1667, 0.4457], ["Si", 0.8333, 0.5, 0.4457], ["Si", 0.0, 0.8333, 0.4457], ["Si", 0.0, 0.3333, 0.4457], ["C", 1.0, 0.5, 0.4317], ["C", 0.1667, 0.8333, 0.4317], ["C", 0.0, 0.0, 0.4317], ["C", 0.1667, 0.3333, 0.4317], ["C", 0.3333, 0.6667, 0.4317], ["C", 0.3333, 0.1667, 0.4317], ["C", 0.5, 0.5, 0.4317], ["C", 0.6667, 0.8333, 0.4317], ["C", 0.5, 1.0, 0.4317], ["C", 0.6667, 0.3333, 0.4317], ["C", 0.8333, 0.6667, 0.4317], ["C", 0.8333, 0.1667, 0.4317], ["Si", 1.0, 0.5, 0.3892], ["Si", 0.1667, 0.8333, 0.3892], ["Si", 0.0, 0.0, 0.3892], ["Si", 0.1667, 0.3333, 0.3892], ["Si", 0.3333, 0.6667, 0.3892], ["Si", 0.3333, 0.1667, 0.3892], ["Si", 0.5, 0.5, 0.3892], ["Si", 0.6667, 0.8333, 0.3892], ["Si", 0.5, 1.0, 0.3892], ["Si", 0.6667, 0.3333, 0.3892], ["Si", 0.8333, 0.6667, 0.3892], ["Si", 0.8333, 0.1667, 0.3892], ["C", 0.1667, 0.6667, 0.375], ["C", 0.3333, 0.0, 0.375], ["C", 0.1667, 0.1667, 0.375], ["C", 0.3333, 0.5, 0.375], ["C", 0.5, 0.8333, 0.375], ["C", 0.5, 0.3333, 0.375], ["C", 0.6667, 0.6667, 0.375], ["C", 0.8333, 0.0, 0.375], ["C", 0.6667, 0.1667, 0.375], ["C", 0.8333, 0.5, 0.375], ["C", 0.0, 0.8333, 0.375], ["C", 0.0, 0.3333, 0.375], ["H", 0.1667, 0.6667, 0.351], ["H", 0.3333, 0.0, 0.351], ["H", 0.1667, 0.1667, 0.351], ["H", 0.3333, 0.5, 0.351], ["H", 0.5, 0.8333, 0.351], ["H", 0.5, 0.3333, 0.351], ["H", 0.6667, 0.6667, 0.351], ["H", 0.8333, 0.0, 0.351], ["H", 0.6667, 0.1667, 0.351], ["H", 0.8333, 0.5, 0.351], ["H", 0.0, 0.8333, 0.351], ["H", 0.0, 0.3333, 0.351], ["Si", 0.0048, 0.4956, 0.9973], ["Si", 0.1695, 0.8343, 0.0005], ["Si", 0.0004, 0.0001, 0.0019], ["Si", 0.1669, 0.327, 0.0029], ["Si", 0.3349, 0.6672, 0.0004], ["Si", 0.3356, 0.1639, 0.0003], ["Si", 0.4985, 0.502, 0.9995], ["Si", 0.6694, 0.8415, 0.0001], ["Si", 0.4993, 0.9962, 0.0005], ["Si", 0.6669, 0.3389, 0.9976], ["Si", 0.8426, 0.671, 0.9981], ["Si", 0.8372, 0.1712, 0.0013], ["C", 0.1668, 0.666, 0.013], ["C", 0.3358, 0.9992, 0.0148], ["C", 0.1694, 0.1626, 0.0153], ["C", 0.3335, 0.4994, 0.0144], ["C", 0.5014, 0.8329, 0.0149], ["C", 0.5002, 0.3356, 0.0133], ["C", 0.67, 0.6696, 0.0115], ["C", 0.8359, 0.0029, 0.0152], ["C", 0.6664, 0.1691, 0.0124], ["C", 0.8377, 0.5006, 0.0119], ["C", 0.0035, 0.8353, 0.0147], ["C", 0.003, 0.3342, 0.0154], ["Si", 0.166, 0.6661, 0.056], ["Si", 0.3336, 0.9997, 0.0567], ["Si", 0.1671, 0.1653, 0.0572], ["Si", 0.3336, 0.5, 0.0567], ["Si", 0.5002, 0.8332, 0.0568], ["Si", 0.5, 0.3338, 0.0561], ["Si", 0.6673, 0.6671, 0.0555], ["Si", 0.8337, 0.0004, 0.057], ["Si", 0.6663, 0.1675, 0.0558], ["Si", 0.8344, 0.4999, 0.0553], ["Si", 0.0006, 0.8335, 0.0567], ["Si", 0.0003, 0.3339, 0.0569], ["C", 0.1667, 0.5, 0.0706], ["C", 0.3333, 0.8333, 0.0706], ["C", 0.1667, 1.0, 0.0706], ["C", 0.3333, 0.3333, 0.0706], ["C", 0.5, 0.6667, 0.0706], ["C", 0.5, 0.1667, 0.0706], ["C", 0.6667, 0.5, 0.0706], ["C", 0.8333, 0.8333, 0.0706], ["C", 0.6667, 1.0, 0.0706], ["C", 0.8333, 0.3333, 0.0706], ["C", 0.0, 0.6667, 0.0706], ["C", 0.0, 0.1667, 0.0706], ["Si", 0.1667, 0.5, 0.1131], ["Si", 0.3333, 0.8333, 0.1131], ["Si", 0.1667, 1.0, 0.1131], ["Si", 0.3333, 0.3333, 0.1131], ["Si", 0.5, 0.6667, 0.1131], ["Si", 0.5, 0.1667, 0.1131], ["Si", 0.6667, 0.5, 0.1131], ["Si", 0.8333, 0.8333, 0.1131], ["Si", 0.6667, 1.0, 0.1131], ["Si", 0.8333, 0.3333, 0.1131], ["Si", 0.0, 0.6667, 0.1131], ["Si", 0.0, 0.1667, 0.1131], ["C", 0.1667, 0.6667, 0.1272], ["C", 0.3333, 0.0, 0.1272], ["C", 0.1667, 0.1667, 0.1272], ["C", 0.3333, 0.5, 0.1272], ["C", 0.5, 0.8333, 0.1272], ["C", 0.5, 0.3333, 0.1272], ["C", 0.6667, 0.6667, 0.1272], ["C", 0.8333, 0.0, 0.1272], ["C", 0.6667, 0.1667, 0.1272], ["C", 0.8333, 0.5, 0.1272], ["C", 0.0, 0.8333, 0.1272], ["C", 0.0, 0.3333, 0.1272], ["Si", 0.1667, 0.6667, 0.1696], ["Si", 0.3333, 0.0, 0.1696], ["Si", 0.1667, 0.1667, 0.1696], ["Si", 0.3333, 0.5, 0.1696], ["Si", 0.5, 0.8333, 0.1696], ["Si", 0.5, 0.3333, 0.1696], ["Si", 0.6667, 0.6667, 0.1696], ["Si", 0.8333, 0.0, 0.1696], ["Si", 0.6667, 0.1667, 0.1696], ["Si", 0.8333, 0.5, 0.1696], ["Si", 0.0, 0.8333, 0.1696], ["Si", 0.0, 0.3333, 0.1696], ["C", 1.0, 0.5, 0.1836], ["C", 0.1667, 0.8333, 0.1836], ["C", 0.0, 0.0, 0.1836], ["C", 0.1667, 0.3333, 0.1836], ["C", 0.3333, 0.6667, 0.1836], ["C", 0.3333, 0.1667, 0.1836], ["C", 0.5, 0.5, 0.1836], ["C", 0.6667, 0.8333, 0.1836], ["C", 0.5, 1.0, 0.1836], ["C", 0.6667, 0.3333, 0.1836], ["C", 0.8333, 0.6667, 0.1836], ["C", 0.8333, 0.1667, 0.1836], ["Si", 1.0, 0.5, 0.2262], ["Si", 0.1667, 0.8333, 0.2262], ["Si", 0.0, 0.0, 0.2262], ["Si", 0.1667, 0.3333, 0.2262], ["Si", 0.3333, 0.6667, 0.2262], ["Si", 0.3333, 0.1667, 0.2262], ["Si", 0.5, 0.5, 0.2262], ["Si", 0.6667, 0.8333, 0.2262], ["Si", 0.5, 1.0, 0.2262], ["Si", 0.6667, 0.3333, 0.2262], ["Si", 0.8333, 0.6667, 0.2262], ["Si", 0.8333, 0.1667, 0.2262], ["C", 0.1667, 0.6667, 0.2403], ["C", 0.3333, 0.0, 0.2403], ["C", 0.1667, 0.1667, 0.2403], ["C", 0.3333, 0.5, 0.2403], ["C", 0.5, 0.8333, 0.2403], ["C", 0.5, 0.3333, 0.2403], ["C", 0.6667, 0.6667, 0.2403], ["C", 0.8333, 0.0, 0.2403], ["C", 0.6667, 0.1667, 0.2403], ["C", 0.8333, 0.5, 0.2403], ["C", 0.0, 0.8333, 0.2403], ["C", 0.0, 0.3333, 0.2403], ["H", 0.1667, 0.6667, 0.2643], ["H", 0.3333, 0.0, 0.2643], ["H", 0.1667, 0.1667, 0.2643], ["H", 0.3333, 0.5, 0.2643], ["H", 0.5, 0.8333, 0.2643], ["H", 0.5, 0.3333, 0.2643], ["H", 0.6667, 0.6667, 0.2643], ["H", 0.8333, 0.0, 0.2643], ["H", 0.6667, 0.1667, 0.2643], ["H", 0.8333, 0.5, 0.2643], ["H", 0.0, 0.8333, 0.2643], ["H", 0.0, 0.3333, 0.2643], ["Al", 0.857, 0.1774, 0.7952], ["O", 0.4721, 0.2972, 0.7], ["O", 0.3324, 0.1638, 0.6518], ["Al", 0.5336, 0.1854, 0.6774], ["Al", 0.6141, 0.9305, 0.8452], ["Al", 0.3766, 0.7543, 0.7276], ["Sc", 0.1966, 0.2933, 0.8465], ["O", 0.9621, 0.6876, 0.7053], ["O", 0.4487, 0.9235, 0.8493], ["O", 0.7559, 0.4765, 0.7487], ["Sc", 0.5286, 0.0514, 0.7596], ["O", 0.2319, 0.4369, 0.9207], ["O", 0.9237, 0.8443, 0.9094], ["O", 0.0054, 0.2969, 0.8645], ["Sc", 0.9947, 0.1859, 0.683], ["O", 0.1729, 0.8511, 0.9631], ["O", 0.5157, 0.7245, 0.9175], ["Sc", 0.2246, 0.2191, 0.9282], ["O", 0.2099, 0.6731, 0.706], ["O", 0.3956, 0.1208, 0.8585], ["Al", 0.3372, 0.4658, 0.7361], ["Al", 0.6918, 0.5564, 0.8195], ["O", 0.0403, 0.749, 0.7561], ["Al", 0.3052, 0.9489, 0.8351], ["O", 0.6879, 0.5647, 0.9115], ["O", 0.9512, 0.8607, 0.8117], ["Al", 0.5575, 0.902, 0.9325], ["Al", 0.0458, 0.4492, 0.8416], ["O", 0.2457, 0.5081, 0.8371], ["O", 0.6814, 0.8853, 0.964], ["Al", 0.0856, 0.8678, 0.786], ["O", 0.1197, 0.8777, 0.8596], ["O", 0.5642, 0.6111, 0.808], ["Al", 0.0157, 0.8525, 0.9437], ["O", 0.1627, 0.803, 0.8121], ["Al", 0.535, 0.0915, 0.876], ["O", 0.2887, 0.2496, 0.807], ["O", 0.5091, 0.7827, 0.7009], ["O", 0.7218, 0.2108, 0.7775], ["O", 0.4652, 0.9962, 0.9117], ["O", 0.8603, 0.5862, 0.8044], ["Sc", 0.7945, 0.5032, 0.8828], ["Al", 0.7894, 0.4005, 0.7896], ["O", 0.4078, 0.0506, 0.8007], ["O", 0.3343, 0.1488, 0.9635], ["O", 0.3188, 0.6406, 0.6522], ["O", 0.0443, 0.3684, 0.6985], ["Al", 0.9065, 0.9836, 0.8266], ["O", 0.0147, 0.0093, 0.6518], ["O", 0.146, 0.0323, 0.7671], ["O", 0.4318, 0.4265, 0.857], ["O", 0.3672, 0.6256, 0.7535], ["O", 0.8748, 0.6963, 0.9625], ["Al", 0.1644, 0.0172, 0.6712], ["Al", 0.5751, 0.3819, 0.7349], ["O", 0.789, 0.7821, 0.7475], ["Al", 0.8547, 0.034, 0.9451], ["O", 0.7781, 0.6396, 0.8545], ["O", 0.6288, 0.3047, 0.8803], ["O", 0.337, 0.881, 0.743], ["Al", 0.4377, 0.2273, 0.7981], ["Al", 0.1537, 0.7908, 0.7236], ["Sc", 0.2712, 0.1363, 0.7315], ["O", 0.2252, 0.2946, 0.7498], ["O", 0.8276, 0.022, 0.7066], ["Al", 0.4775, 0.6541, 0.672], ["O", 0.9297, 0.1114, 0.7657], ["Al", 0.443, 0.5845, 0.8407], ["O", 0.1865, 0.1786, 0.6938], ["Al", 0.8667, 0.6667, 0.7399], ["Al", 0.5801, 0.4318, 0.938], ["O", 0.4863, 0.5021, 0.9611], ["Al", 0.338, 0.9998, 0.9414], ["Al", 0.1649, 0.5253, 0.6803], ["O", 0.0191, 0.4734, 0.9611], ["O", 0.988, 0.1835, 0.9195], ["Sc", 0.7089, 0.7579, 0.8945], ["O", 0.654, 0.3204, 0.6528], ["O", 0.5032, 0.0224, 0.6533], ["O", 0.1946, 0.1735, 0.8814], ["O", 0.5201, 0.5083, 0.7421], ["O", 0.4774, 0.9746, 0.9636], ["O", 0.6149, 0.3701, 0.8083], ["O", 0.4829, 0.4977, 0.6522], ["Al", 0.8045, 0.9634, 0.7436], ["O", 0.6304, 0.8072, 0.6522], ["O", 0.1584, 0.2998, 0.9669], ["Al", 0.4448, 0.2881, 0.8765], ["O", 0.0227, 0.537, 0.6537], ["O", 0.9869, 0.9922, 0.9636], ["O", 0.183, 0.9948, 0.9204], ["O", 0.1392, 0.8389, 0.652], ["O", 0.3406, 0.4921, 0.6962], ["O", 0.8555, 0.178, 0.9649], ["Al", 0.1282, 0.1808, 0.7809], ["Al", 0.3858, 0.5763, 0.9378], ["O", 0.6213, 0.9061, 0.7565], ["O", 0.3445, 0.6681, 0.9643], ["O", 0.7388, 0.9748, 0.9129], ["O", 0.9119, 0.9914, 0.8661], ["O", 0.4669, 0.2248, 0.7568], ["O", 0.5774, 0.7554, 0.8568], ["O", 0.7498, 0.9964, 0.8161], ["O", 0.6559, 0.3569, 0.9614], ["O", 0.8329, 0.6631, 0.6504], ["O", 0.7036, 0.0926, 0.868], ["Al", 0.0619, 0.3533, 0.9421], ["O", 0.183, 0.3331, 0.651], ["Al", 0.8783, 0.1295, 0.884], ["Al", 0.0763, 0.9732, 0.8853], ["Al", 0.9804, 0.6723, 0.6677], ["O", 0.9319, 0.3675, 0.8084], ["O", 0.5828, 0.1104, 0.708], ["Sc", 0.5795, 0.6957, 0.7662], ["Sc", 0.6499, 0.9879, 0.6836], ["Al", 0.9935, 0.7196, 0.8357], ["O", 0.1986, 0.9565, 0.7051], ["Al", 0.3363, 0.3364, 0.6745], ["O", 0.4313, 0.3127, 0.9154], ["O", 0.8211, 0.1431, 0.6533], ["O", 0.0278, 0.1673, 0.8151], ["O", 0.9852, 0.5637, 0.8572]]}, "definitions": "The barrier for holes is the channel's valence edge less the insulator's, and that for electrons is the insulator's conduction edge less the channel's. By our own rule, the glass's valence edge passes over one filled level for every 20 anions, which in oxides usually puts it 0.2 to 0.7 eV under the highest, and with nitrogen can put it further. Its conduction edge passes over up to as many empty levels that are spread over fewer than ten atoms.", "notes_on_the_results": {"known_limit": "Against 12 measured cases on GaN and SiC, ten of this method's conduction edges were within about 0.8 eV, as often high as low. MgO's was about 3 eV too low, and that of an oxide of Al and Ti 1.5 eV too high. So a change in the barrier for electrons between insulators was no better than predicting none. "}, "run_times": ["r²SCAN and HSE06 on the channel's crystal (8 atoms): 8 s on 16 vCPUs (Intel Xeon).", "melt, quench and vibrations of the glass with PET-MAD, 6 runs (125 atoms): 2,991 to 3,122 s each on 4 vCPUs (AMD EPYC).", "r²SCAN relaxation of the glass in the DFT code, 6 runs (125 atoms): 108 to 453 s each on 16 vCPUs (AMD EPYC, Intel Xeon).", "levels of the glass in the DFT code, once with HSE06 and twice with dielectric-dependent PBE0, 6 runs (125 atoms): 178 to 411 s each on 16 vCPUs (AMD EPYC, Intel Xeon).", "melt and quench of the insulator on the channel with PET-MAD, 10 runs (290 atoms): 702 to 3,995 s each on 16 vCPUs (AMD EPYC, Intel Xeon).", "r²SCAN relaxation of the stack in the DFT code, 10 runs (386 atoms): 147 to 350 s each on 16 vCPUs (AMD EPYC, Intel Xeon)."]}